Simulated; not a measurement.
{"formula": "MgHg2CdS4", "space_group": "I-42m", "property": "refractive index and optical absorption", "method": {"name": "r²SCAN+rVV10 by independent particles, moved to HSE06's gap, without excitons, local fields, phonons or spin–orbit coupling", "program": "dft", "known_error": "In our tests on 54 crystals with direct gaps over 1.2 eV, it missed the refractive index measured below the gap by 3% on average, while Abbe numbers were about a quarter too high, and absorption near the edge was often only half the measured."}, "notes": ["If p, d or f levels of Hg form a band edge, spin–orbit coupling mixes them, which can shrink the spread between polarisations.", "The onsets share the error of HSE06's gap. In our tests on 150 semiconductors to which it gave 1 to 4 eV, HSE06 missed the measured gap by 0.3 eV on average, and was up to about 1 eV too narrow in ionic ones.", "The remaining notes are on the crystal's structure and ground state.", "Without spin–orbit coupling, a narrow gap in r²SCAN+rVV10 of a compound of Sb, Te, Hg or Tl can be too wide as well as too narrow."], "values": {"refractive_index_at_long_wavelengths": 2.43, "electronic_permittivity": 5.93, "refractive_index_at_589_nm": 2.69, "refractive_index_at_589_nm_by_polarisation": {"across c": 2.69, "along c": 2.7}, "birefringence_at_long_wavelengths": 0.015, "birefringence_at_589_nm": 0.019, "abbe_number": null, "onset_of_direct_absorption_at_1_per_μm_eV": 1.76, "onset_above_band_gap_eV": 0.03, "onset_of_direct_absorption_at_10_per_μm_eV": 2.95, "direct_absorption_at_589_nm_per_μm": 5.0, "efficiency_of_an_ideal_solar_cell_0.5_μm_thick_by_direct_absorption_percent": 27.0}, "structure": {"cell": {"a": 5.838, "c": 11.557}, "sites": [["Mg", "2a", 0, 0, 0], ["Hg", "4d", 0, 0.5, 0.25], ["Cd", "2b", 0, 0, 0.5], ["S", "8i", 0.2431, 0.2431, 0.12]], "relaxed_in": "r²SCAN+rVV10", "starting_structure": "a calculated one from the Alexandria database"}, "ground_state": {"method": "r²SCAN+rVV10", "program": "dft", "energy_above_hull_meV_per_atom": 42, "magnetic_order": "none"}, "notes_on_the_results": {"notes": ["Every transition is moved up by 0.61 eV, which makes the least direct gap 1.73 eV, as in HSE06. That is also its band gap.", "The transition across r²SCAN+rVV10's least direct gap, at Γ, is allowed: its Kane energy 2|p|²/m is 4.9 eV, as a mean over polarisations (7.4 across c and 0.00 along c). That is summed over the 2 transitions within about 0.03 eV of the lowest. Another strong transition lies only 0.11 eV higher, and isn't counted.", "Some polarisation reaches 1 per μm at 1.75 eV, and at 1.84 eV all of them do, a spread of 0.10 eV. By axis, it is first reached at 1.75 eV across c and 1.84 eV along c.", "Up to 9 eV, the mean ε₂, smoothed, has peaks of 6.3 at 3.9 eV, 5.2 at 5.8 eV, 7.6 at 6.7 eV and 7.5 at 8.5 eV.", "Light of 589 nm lies above the direct gap, so the index there is the real part of a complex one, which we haven't tested and which can change fast with the wavelength. The mean index doesn't rise from 656 nm to 486, where it is 2.73 and 2.67, so it has no Abbe number.", "Sunlight (AM1.5G) offers 21.6 mA/cm² above the band gap of 1.73 eV, of which a film 500 nm thick on a mirror, with no reflection at its front, absorbs 20.5. With only the radiative loss of a perfect absorber with that gap, a film's efficiency would be 27.0%."]}, "run_times": {"this_property": ["HSE06 single point (8 atoms, 75 k-points): 17 s on 16 vCPUs (AMD EPYC).", "r²SCAN+rVV10 single point with independent-particle optics, 2 runs (8 atoms, 5×5×5 k-mesh): 19 s (1 k-point for the optics, 13 empty bands) and 77 s (37 empty bands) on 4 vCPUs (AMD EPYC).", "Together these used 11 vCPU-minutes."]}}